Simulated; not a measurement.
{"formula": "IrSiTe", "space_group": "P2_1/c", "property": "lattice thermal conductivity", "of": {"temperature_K": 300}, "method": {"name": "the phonons' Boltzmann equation with three-phonon, four-phonon and isotope scattering, and wave-like tunnelling between branches, on forces from r²SCAN", "program": "The DFT code, phono3py 4.13 and FourPhonon 1.3, with our own scripts for the force constants", "known_error": "In our test of r²SCAN near 300 K on 44 crystals that are bonded in three dimensions, it lay typically 13% above single crystals' measured values and 50% above polycrystals', and one in ten was off by a factor of 2."}, "notes": ["The conductivity is a mean over directions, for the perfect lattice as it is at 0 K, whether or not that survives to this temperature.", "The force constants were fitted to the forces in 118 randomly displaced supercells, with Born charges found by perturbation theory with r²SCAN.", "The strongest bonds set the cubic forces' share, which says little of a loosely held atom.", "The carriers' medians are weighted by the heat that each mode carries, and that of the free path needn't be the product of the other two. These medians follow whichever modes still carry the heat, so more scattering can raise them.", "Branches are counted from the lowest at each wavevector.", "The phonons' mesh has 729 wavevectors, and a listed mode's share of the heat is that of all its equivalent wavevectors together. The modes nearest Γ also stand for the longer waves that the mesh misses, so their shares, and those of the lowest frequencies, depend on the mesh.", "The grains' walls are taken to scatter every phonon. The values by axis within one grain include tunnelling.", "The crystal is taken as perfectly ordered, and any mixing of its elements on one kind of site, as in a solid solution, would usually lower the conductivity, and greatly if their masses differ widely.", "Wavevectors q are in the reciprocal axes of the conventional cell.", "The values leave out spin–orbit coupling."], "caution": "The crystal's structure or ground state is in some doubt; see the notes after the results.", "values": {"conductivity_W_per_m_K": 27, "conductivity_by_axis_W_per_m_K": {"a": 24, "b": 30, "c": 29}, "principal_conductivities_W_per_m_K": [23, 29, 30], "isotopically_pure_conductivity_W_per_m_K": 28, "conductivity_in_100_nm_grains_W_per_m_K": 11, "conductivity_by_axis_within_one_100_nm_grain_W_per_m_K": {"a": 9.8, "b": 13, "c": 11}, "frequency_below_which_heat_is_carried_in_100_nm_grains_cm-1": {"50%": 85, "90%": 134}, "percent_of_heat_by_the_lowest_three_branches_in_100_nm_grains": 64, "lattice_thermal_diffusivity_mm2_per_s": 14, "isochoric_heat_capacity_MJ_per_m3_K": 1.92, "heat_carriers": {"median_free_path_nm": 160, "median_speed_km_per_s": 2.6, "median_lifetime_ps": 60, "percent_of_heat_capacity_that_carries_half_the_heat": 2.3}, "frequency_below_which_heat_is_carried_cm-1": {"50%": 69, "90%": 115}, "percent_of_heat_by_frequency_cm-1": {"0 to 20": 5, "20 to 40": 15, "40 to 60": 18, "60 to 80": 26, "80 to 100": 22, "100 to 120": 8, "120 to 140": 4, "over 140": 4}, "percent_of_heat_by_branch": {"1": 31, "2": 23, "3": 26, "4": 5, "5": 3, "6": 2, "7 to 36": 9}, "modes_that_carry_the_most_heat": [{"branch": 3, "at": "q = (1/9, 0, −1/9)", "equivalent_wavevectors": 2, "frequency_cm-1": 34, "speed_km_per_s": 4.9, "lifetime_ps": 250, "percent_of_heat": 2.0}, {"branch": 3, "at": "q = (0, 1/9, 1/9)", "equivalent_wavevectors": 4, "frequency_cm-1": 45, "speed_km_per_s": 5.1, "lifetime_ps": 99, "percent_of_heat": 1.5}, {"branch": 1, "at": "q = (1/9, 0, 0)", "equivalent_wavevectors": 2, "frequency_cm-1": 17, "speed_km_per_s": 2.6, "lifetime_ps": 490, "percent_of_heat": 1.1}, {"branch": 3, "at": "q = (1/9, 1/9, 0)", "equivalent_wavevectors": 4, "frequency_cm-1": 44, "speed_km_per_s": 4.9, "lifetime_ps": 80, "percent_of_heat": 1.1}, {"branch": 3, "at": "q = (0, 0, 1/9)", "equivalent_wavevectors": 2, "frequency_cm-1": 33, "speed_km_per_s": 5.1, "lifetime_ps": 120, "percent_of_heat": 1.1}, {"branch": 1, "at": "q = (0, 1/9, 0)", "equivalent_wavevectors": 2, "frequency_cm-1": 16, "speed_km_per_s": 2.7, "lifetime_ps": 460, "percent_of_heat": 1.1}, {"branch": 1, "at": "q = (0, 0, 1/9)", "equivalent_wavevectors": 2, "frequency_cm-1": 18, "speed_km_per_s": 3.0, "lifetime_ps": 370, "percent_of_heat": 1.1}, {"branch": 3, "at": "q = (1/9, 1/9, −1/9)", "equivalent_wavevectors": 4, "frequency_cm-1": 50, "speed_km_per_s": 5.2, "lifetime_ps": 65, "percent_of_heat": 1.0}], "heat_capacity_weighted_anharmonic_linewidth_percent_of_frequency": 0.41, "cubic_forces_at_classical_thermal_displacements_percent_of_harmonic": 12, "four_phonon_percent_of_heat_carrying_phonons_scattering": 3, "tunnelling_percent_of_conductivity": 0}, "structure": {"cell": {"a": 6.358, "b": 6.289, "c": 6.363, "beta": 113.54}, "sites": [["Ir", "4e", 0.2108, 0.016, 0.2058], ["Si", "4e", 0.143, 0.1477, 0.8328], ["Te", "4e", 0.3405, 0.6191, 0.1417]], "relaxed_in": "r²SCAN", "starting_structure": "a calculated one from the Alexandria database"}, "ground_state": {"method": "r²SCAN", "program": "dft", "energy_above_hull_meV_per_atom": 0, "magnetic_order": "none"}, "notes_on_the_results": {"notes": ["The direction of the lowest principal value lies 4° from the normal to b and c.", "The conductivity would be 3% higher without four-phonon scattering, and 1% lower in the relaxation-time approximation.", "Our own correction for the longest sound waves, which phono3py's mesh samples poorly, gives 8% of the conductivity.", "By the fitted force constants, the lowest optical mode at Γ is 93 cm⁻¹, with 53% of its kinetic energy on Te and 42% on Ir; and the lowest mode of the waves that double the cell, at q = (1/2, 0, 0), is 59 cm⁻¹, moving the atoms mostly along c, with 58% of its kinetic energy on Ir and 34% on Te. A mode can be low because its atoms are heavy, so these shares needn't show which atom is held most loosely.", "A separate calculation of its harmonic spectrum, by frozen waves, found no imaginary mode at its own wavevectors.", "The remaining notes are on the crystal's structure and ground state.", "Without spin–orbit coupling, a narrow gap in r²SCAN of a compound of Sb, Te, Hg or Tl can be too wide as well as too narrow."]}, "run_times": {"this_property": ["Drawing of randomly displaced supercells: 2 s on 4 vCPUs (AMD EPYC).", "r²SCAN single point, 104 runs: from 6 s (36 atoms, 12 k-points) to 30 s (60 atoms, 16 k-points) on 16 vCPUs, summing to 24 min.", "r²SCAN single point, 18 runs (36 atoms): from 23 s (2×2×2 k-mesh) to 29 s (9 k-points) on 4 vCPUs (AMD EPYC), summing to 7.8 min.", "r²SCAN DFPT permittivity and Born charges with their ground state (12 atoms, 90 k-points, 504-point k-mesh for the density and further k-points of its own for the field's response): 5.0 min on 16 vCPUs (AMD EPYC).", "phono3py and FourPhonon, phonon Boltzmann transport with three-phonon scattering and randomly sampled four-phonon processes, after a fit of force constants to given forces (12 atoms, 729 three-phonon q-points): 6.3 min on 16 vCPUs (Intel Xeon).", "Together these used 9.9 vCPU-hours."]}}